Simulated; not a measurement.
{"formula": "La2Cu4AgGe3", "space_group": "P-4m2", "property": "electric field gradients and quadrupole couplings", "method": {"name": "r²SCAN", "program": "dft", "known_error": "In our tests on 74 crystals, 83 quadrupole couplings of various elements lay typically 10% from the measured ones, and within 25% four times in five, though small ones can be far off."}, "notes": ["The gradients are for atoms at rest. Vzz is the tensor's principal value of largest size. A coupling is the size of eQVzz/h, for the isotope's tabulated quadrupole moment Q (Stone, IAEA, INDC(NDS)-0833, 2021). A site's number counts its element's sites in the structure's order."], "caution": "Some of these results are doubtful; see the notes after them.", "values": {"sites": {"La": {"Vzz_1e21_V_per_m2": 3.89, "asymmetry": 0.89, "isotope": "139La", "quadrupole_coupling_size_MHz": 19.4, "highest_NQR_line_MHz": 3.79}, "Cu1": {"Vzz_1e21_V_per_m2": -1.12, "asymmetry": 0.0, "Vzz_axis": "along c", "isotope": "63Cu", "quadrupole_coupling_size_MHz": 5.95, "highest_NQR_line_MHz": 2.98}, "Cu2": {"Vzz_1e21_V_per_m2": -0.59, "asymmetry": 0.0, "Vzz_axis": "along c", "isotope": "63Cu", "quadrupole_coupling_size_MHz": 3.16, "highest_NQR_line_MHz": 1.58}, "Cu3": {"Vzz_1e21_V_per_m2": 3.34, "asymmetry": 0.21, "Vzz_axis": "at right angles to c", "isotope": "63Cu", "quadrupole_coupling_size_MHz": 17.8, "highest_NQR_line_MHz": 8.96}, "Ag": {"Vzz_1e21_V_per_m2": 11.4, "asymmetry": 0.0}, "Ge1": {"Vzz_1e21_V_per_m2": -7.22, "asymmetry": 0.0, "isotope": "73Ge", "quadrupole_coupling_size_MHz": 34.2, "highest_NQR_line_MHz": 5.7}, "Ge2": {"Vzz_1e21_V_per_m2": 1.83, "asymmetry": 0.14, "isotope": "73Ge", "quadrupole_coupling_size_MHz": 8.67, "highest_NQR_line_MHz": 1.44}}}, "structure": {"cell": {"a": 4.297, "c": 9.958}, "sites": [["La", "2g", 0, 0.5, 0.2401], ["Cu", "1a", 0, 0, 0], ["Cu", "1b", 0.5, 0.5, 0], ["Cu", "2g", 0, 0.5, 0.6315], ["Ag", "1c", 0.5, 0.5, 0.5], ["Ge", "1d", 0, 0, 0.5], ["Ge", "2g", 0, 0.5, 0.872]], "relaxed_in": "r²SCAN", "starting_structure": "a calculated one from the Alexandria database"}, "ground_state": {"method": "r²SCAN", "program": "dft", "energy_above_hull_meV_per_atom": 40, "magnetic_order": "none"}, "notes_on_the_results": {"notes": ["At Cu2, a coarser mesh of k-points changes the gradient by 8%.", "By Löwdin's projections, Cu1's d orbitals hold 9.70 electrons, and dxy + dx²−y² − (dxz + dyz)/2 − dz² is +0.02, with z along the axis of Vzz; Cu2's d orbitals hold 9.69 electrons, and dxy + dx²−y² − (dxz + dyz)/2 − dz² is +0.01, with z along the axis of Vzz; Cu3's d orbitals hold 9.72 electrons, and dxy + dx²−y² − (dxz + dyz)/2 − dz² is −0.03, with z along the axis of Vzz. These counts move charge from anions to cations, so they compare only between sites with like neighbours, and to about 0.03 electron. A positive imbalance makes Vzz more positive, but uneven p orbitals, which aren't counted, often outweigh it.", "At La, Ag, Ge1 and Ge2, a coarser mesh of k-points may change the gradient by up to a quarter, or by 0.04 × 10²¹ V/m² where it is small.", "Where the asymmetry is near 1, Vzz's sign and axis say little."]}, "run_times": {"this_property": ["r²SCAN single point with electric field gradients (10 atoms, 2,250 k-points): 49 s on 16 vCPUs (AMD EPYC).", "r²SCAN single point with electric field gradients (10 atoms, 1,024 k-points): 59 s on 4 vCPUs (AMD EPYC).", "r²SCAN single point (10 atoms, 486 k-points): 56 s on 4 vCPUs (AMD EPYC).", "Together these used 21 vCPU-minutes."]}}